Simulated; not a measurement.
{"material": "amorphous SiO₂/largely crystalline HfO₂ with an oxide layer of 50% Ga and 50% Sc", "family": "dipole layers between amorphous silica and largely crystalline hafnia", "design": {"dopant": "Ga", "codopant": "Sc", "share": 50}, "added_cations_1e14_per_cm2": {"Ga": 3.63, "Sc": 3.63}, "method": "Learned potentials made this structure. NEP89 quenched the two films, and PET-MAD relaxed them, and then, with every mass set to 25 u, melted the middle of the stack at 5000 K, held it at 3200 K for 4.5 ps, cooled it to 1400 K in 9 ps and then to 100 K, and relaxed it. r²SCAN at 500 eV (PAW, Γ point, dipole correction) then relaxed it for up to 12 steps, towards 0.12 eV/Å. Atoms tagged 0 stayed where the potentials put them, and those tagged 2 moved as one body. The undoped stacks' and crystalline oxides' values were calculated beforehand in the DFT code, with the same PAW files. A threshold shift is the vacuum step of a blank, which is the same stack with a layer of HfO₂, less this stack's.", "check_against_measurements": "This method missed its check: for six elements, differences between mean shifts were 0.32 V off, where 0.25 was allowed and predicting no change gives 0.44. That supports a large change's direction, and not its size. The other quantities are unchecked. No measured shift was compared for Ga. Measured with Sc alone, in other stacks: −0.05 V for a whole film of its oxide, with fixed charge taken out (Adachi et al., ECS Transactions 11(4), 157, 2007).", "limits": "There is no silicon channel, gate metal or fixed charge, and the layer was put at the interface by hand. The potentials have no explicit long-range electrostatics. PET-MAD's energies favour large dipoles more than r²SCAN's do, so it probably exaggerates differences between layers. The slab's free faces can set its gap. The melt's height is fixed by an assumed volume for each oxide, which the added thickness mostly repeats.", "note": "This is one small glass. Its step scatters from glass to glass by 0.6 to 1.2 V, depending on the layer, so only the mean of many is a prediction. A state's shares are as the DFT code divides it among the atoms, and another division would give other shares.", "zero_of_the_shifts": "The blank only adds HfO₂ to HfO₂, which should shift nothing, yet its vacuum step lies 0.26 ± 0.05 V from that of the stack with no layer, for an unknown cause. So the zero of these shifts is unsure by about that much, and those from the blank were mostly more negative than the measured ones. This layer's mean shift is negative from the blank and positive from the stack with no layer, so the calculation doesn't show which way it moves a threshold.", "threshold_shift_of_all_cells_V": {"mean": -0.052, "standard_error": 0.061, "cells": 126, "mean_from_the_stack_with_no_layer": 0.207}, "r2SCAN": {"vacuum_step_hafnia_less_silica_eV": 0.28, "slab_gap_eV": 3.662, "highest_filled_state_shares": {"Si": 0.0, "O": 0.96, "Hf": 0.04, "Ga": 0.0, "Sc": 0.0}, "lowest_empty_state_shares": {"Si": 0.11, "O": 0.61, "Hf": 0.07, "Ga": 0.14, "Sc": 0.07}, "threshold_shift_V": -1.132, "largest_force_left_eV_per_angstrom": 0.527, "dopants": {"Ga": {"effective_coordination_number": 4.02, "oxygen_bond_angstrom": 1.879, "share_of_its_oxygens_on_Si": 0.2, "share_of_its_oxygens_on_Hf": 0.67}, "Sc": {"effective_coordination_number": 4.64, "oxygen_bond_angstrom": 2.08, "share_of_its_oxygens_on_Si": 0.33, "share_of_its_oxygens_on_Hf": 0.53}}, "Si_O_Si_bridges": 45, "oxygens_on_one_Si": 6, "O_O_bonds": 0}, "structure_from_the_learned_potentials": {"cell_angstrom": [10.5, 10.5, 29.0], "elements": "Si O Si O O O O O O Si O O O O Si Si O Si O Si O O O O Si O Si Si O O Si O O Si Si Si O O O Si O Si O O O Si Si Si Si O O O O O O O O O O O Si Si O O Si O O Si O O O O O O O Hf Hf O O Hf O O O Hf O O Hf O Hf O O Hf O Hf O O Hf Hf O O Hf O O Hf O O O O Hf Hf Hf O O O O O Hf O Hf O O O O O O O O Hf Hf O O O Hf Hf Hf O O O O O O Hf Hf O Ga Sc Ga Sc O O O Ga O O O Sc O Ga O O Sc O O O", "tags": "00010100001101010001111001111001111101100101001000011001000111011110001111212111112121212121211111221211212122221112212222211211122122121222122211111111111111111111", "positions_angstrom": [[9.522, 5.212, 6.588], [1.116, 10.161, 7.798], [8.882, 2.516, 6.581], [1.458, 9.806, 11.818], [2.77, 6.05, 5.755], [8.223, 2.953, 12.587], [8.828, 3.955, 5.804], [6.67, 3.954, 9.154], [2.35, 8.626, 5.873], [1.227, 9.735, 6.208], [0.041, 7.574, 12.641], [8.869, 5.402, 12.542], [7.623, 1.512, 6.314], [4.531, 8.02, 10.458], [9.323, 7.994, 6.527], [3.404, 4.426, 9.325], [2.025, 3.406, 5.493], [4.542, 7.228, 9.038], [2.175, 1.933, 7.543], [2.592, 0.404, 11.401], [8.469, 1.196, 10.7], [0.165, 1.273, 9.333], [2.659, 3.897, 13.177], [5.944, 7.46, 8.219], [6.15, 8.318, 6.839], [5.345, 8.268, 12.991], [9.07, 6.993, 12.169], [10.019, 7.993, 9.623], [2.755, 0.465, 9.77], [8.635, 5.38, 7.955], [1.447, 2.0, 6.086], [6.96, 0.523, 12.88], [6.136, 2.248, 11.083], [6.577, 7.488, 13.949], [9.296, 3.993, 11.864], [1.907, 3.486, 11.814], [1.71, 0.561, 5.365], [4.225, 3.071, 9.598], [5.805, 3.252, 14.521], [3.375, 7.465, 6.323], [9.518, 6.581, 5.745], [7.429, 1.644, 11.847], [7.717, 8.217, 6.42], [4.353, 5.699, 9.544], [3.365, 7.484, 7.949], [2.111, 4.739, 6.469], [1.318, 8.192, 11.775], [8.258, 4.146, 8.93], [6.875, 0.624, 7.48], [3.033, 4.495, 7.764], [9.944, 7.774, 8.033], [3.752, 0.264, 17.378], [0.314, 3.635, 12.283], [5.924, 9.937, 6.932], [8.842, 2.826, 8.178], [9.654, 9.49, 10.058], [4.935, 7.755, 5.868], [0.576, 4.932, 6.967], [10.242, 9.147, 5.839], [1.01, 7.707, 10.237], [9.238, 0.431, 9.492], [5.766, 2.671, 9.57], [5.98, 1.523, 8.472], [8.99, 7.092, 10.548], [4.283, 7.396, 11.958], [9.09, 4.155, 10.302], [7.913, 7.723, 13.025], [1.67, 0.915, 8.696], [10.326, 1.927, 6.209], [8.086, 10.448, 8.325], [2.19, 4.3, 10.434], [2.714, 7.609, 12.333], [6.188, 0.834, 16.905], [6.487, 8.417, 15.255], [1.48, 4.685, 23.63], [9.876, 0.381, 15.738], [8.486, 6.13, 22.1], [4.355, 7.851, 17.611], [10.403, 8.74, 19.107], [10.176, 6.795, 19.27], [8.356, 6.39, 19.989], [1.287, 0.986, 19.952], [6.729, 2.294, 21.624], [10.186, 0.109, 18.85], [1.474, 2.241, 23.568], [1.136, 0.754, 14.491], [3.229, 3.537, 23.206], [2.846, 9.249, 19.365], [6.73, 3.544, 23.211], [10.143, 2.266, 18.245], [4.984, 9.935, 23.627], [3.232, 0.643, 19.246], [10.227, 7.537, 21.609], [2.593, 0.14, 15.713], [1.523, 6.392, 20.032], [2.828, 5.877, 17.906], [10.017, 7.205, 15.635], [2.938, 4.07, 17.112], [6.734, 10.264, 21.814], [8.486, 9.942, 23.625], [5.248, 9.338, 16.556], [3.234, 5.008, 21.815], [9.335, 5.324, 15.158], [6.918, 0.479, 18.741], [10.23, 10.263, 21.803], [1.386, 7.173, 15.832], [3.228, 2.287, 21.619], [4.756, 0.324, 14.874], [4.984, 0.878, 22.105], [10.234, 8.791, 23.193], [1.481, 0.875, 22.092], [10.222, 2.291, 21.613], [9.755, 2.414, 15.238], [3.809, 5.438, 15.542], [8.515, 0.674, 19.94], [8.482, 2.249, 23.576], [4.984, 6.126, 22.103], [2.448, 2.923, 18.723], [3.235, 8.789, 23.197], [6.744, 7.542, 21.618], [3.237, 7.535, 21.614], [3.236, 10.26, 21.806], [4.978, 4.687, 23.635], [0.94, 0.084, 17.01], [4.955, 6.465, 20.0], [1.483, 7.494, 23.562], [5.154, 0.821, 19.816], [0.644, 3.117, 19.62], [6.656, 7.234, 19.343], [8.493, 7.498, 23.575], [6.733, 5.014, 21.821], [10.417, 4.72, 18.712], [8.481, 0.882, 22.098], [1.483, 6.121, 22.096], [3.212, 7.321, 19.398], [4.976, 2.244, 23.58], [6.581, 6.095, 17.799], [4.989, 7.495, 23.573], [8.483, 4.692, 23.632], [10.232, 5.008, 21.811], [4.924, 3.354, 17.25], [6.739, 8.792, 23.203], [10.229, 3.538, 23.202], [1.484, 9.935, 23.617], [3.141, 7.044, 16.286], [1.248, 2.788, 14.577], [5.138, 2.024, 15.79], [7.759, 4.242, 14.542], [6.453, 5.899, 14.268], [7.722, 3.714, 16.51], [2.038, 1.883, 11.741], [6.286, 4.5, 17.224], [3.995, 0.074, 12.049], [3.484, 8.811, 15.482], [6.53, 9.079, 18.461], [9.776, 3.921, 16.839], [9.578, 9.082, 15.075], [5.319, 10.291, 13.21], [3.1, 2.241, 15.644], [1.196, 3.999, 16.145], [4.511, 4.72, 13.869], [4.668, 5.894, 12.265], [9.434, 6.918, 17.432], [8.726, 0.179, 17.406]]}, "structure_after_r2SCAN": {"cell_angstrom": [10.5, 10.5, 29.0], "elements": "Si O Si O O O O O O Si O O O O Si Si O Si O Si O O O O Si O Si Si O O Si O O Si Si Si O O O Si O Si O O O Si Si Si Si O O O O O O O O O O O Si Si O O Si O O Si O O O O O O O Hf Hf O O Hf O O O Hf O O Hf O Hf O O Hf O Hf O O Hf Hf O O Hf O O Hf O O O O Hf Hf Hf O O O O O Hf O Hf O O O O O O O O Hf Hf O O O Hf Hf Hf O O O O O O Hf Hf O Ga Sc Ga Sc O O O Ga O O O Sc O Ga O O Sc O O O", "tags": "00010100001101010001111001111001111101100101001000011001000111011110001111212111112121212121211111221211212122221112212222211211122122121222122211111111111111111111", "positions_angstrom": [[9.522, 5.212, 6.588], [1.116, 10.161, 7.798], [8.882, 2.516, 6.581], [1.465, 9.929, 11.868], [2.77, 6.05, 5.755], [8.296, 3.004, 12.478], [8.828, 3.955, 5.804], [6.67, 3.954, 9.154], [2.35, 8.626, 5.873], [1.227, 9.735, 6.208], [0.054, 7.702, 12.681], [8.812, 5.491, 12.532], [7.623, 1.512, 6.314], [4.541, 8.111, 10.4], [9.323, 7.994, 6.527], [3.417, 4.453, 9.313], [2.025, 3.406, 5.493], [4.542, 7.228, 9.038], [2.175, 1.933, 7.543], [2.595, 0.541, 11.43], [8.446, 1.243, 10.629], [0.163, 1.298, 9.3], [2.703, 4.192, 13.068], [5.944, 7.46, 8.219], [6.15, 8.318, 6.839], [5.36, 8.527, 12.971], [9.069, 7.098, 12.22], [10.036, 8.033, 9.634], [2.742, 0.478, 9.788], [8.635, 5.38, 7.955], [1.447, 2.0, 6.086], [7.02, 0.623, 12.866], [6.13, 2.283, 11.08], [6.601, 7.909, 14.023], [9.303, 4.104, 11.825], [1.935, 3.639, 11.774], [1.71, 0.561, 5.365], [4.22, 3.09, 9.585], [6.154, 3.764, 14.46], [3.375, 7.465, 6.323], [9.518, 6.581, 5.745], [7.462, 1.721, 11.814], [7.717, 8.217, 6.42], [4.382, 5.71, 9.55], [3.365, 7.484, 7.949], [2.111, 4.739, 6.469], [1.355, 8.309, 11.802], [8.258, 4.146, 8.93], [6.875, 0.624, 7.48], [3.033, 4.495, 7.764], [9.944, 7.774, 8.033], [3.939, 1.069, 17.322], [0.347, 3.872, 12.253], [5.924, 9.937, 6.932], [8.842, 2.826, 8.178], [9.672, 9.533, 10.042], [4.935, 7.755, 5.868], [0.576, 4.932, 6.967], [10.242, 9.147, 5.839], [1.027, 7.793, 10.271], [9.237, 0.46, 9.471], [5.759, 2.677, 9.569], [5.98, 1.523, 8.472], [9.014, 7.164, 10.592], [4.365, 7.597, 11.95], [9.141, 4.245, 10.258], [7.964, 7.905, 13.073], [1.67, 0.915, 8.696], [10.326, 1.927, 6.209], [8.086, 10.448, 8.325], [2.173, 4.405, 10.36], [2.776, 7.729, 12.301], [6.37, 1.601, 16.846], [6.519, 9.145, 15.073], [1.801, 5.501, 23.54], [10.023, 1.1, 15.62], [8.806, 6.946, 22.01], [4.578, 8.561, 17.459], [10.537, 9.504, 18.79], [10.521, 7.59, 19.198], [8.682, 7.231, 19.878], [1.565, 1.724, 19.858], [7.049, 3.11, 21.534], [10.437, 0.927, 18.73], [1.794, 3.057, 23.477], [1.286, 1.623, 14.462], [3.55, 4.353, 23.116], [3.174, 10.021, 19.285], [7.051, 4.36, 23.12], [10.408, 3.096, 18.2], [5.304, 10.751, 23.537], [3.529, 1.43, 19.212], [10.548, 8.353, 21.519], [2.78, 0.993, 15.657], [1.846, 7.251, 19.954], [2.894, 6.736, 17.711], [10.227, 7.844, 15.343], [3.134, 4.842, 17.019], [7.054, 11.08, 21.723], [8.807, 10.758, 23.534], [5.412, 10.109, 16.511], [3.554, 5.824, 21.725], [9.591, 5.94, 14.966], [7.189, 1.303, 18.657], [10.551, 11.079, 21.713], [1.584, 7.852, 15.278], [3.549, 3.103, 21.529], [4.882, 1.033, 14.831], [5.304, 1.694, 22.014], [10.554, 9.607, 23.103], [1.802, 1.691, 22.002], [10.543, 3.107, 21.523], [9.677, 3.103, 14.964], [3.795, 6.127, 15.338], [8.797, 1.455, 19.85], [8.802, 3.065, 23.486], [5.304, 6.942, 22.013], [2.76, 3.69, 18.649], [3.555, 9.605, 23.107], [7.064, 8.358, 21.528], [3.558, 8.351, 21.524], [3.556, 11.076, 21.716], [5.298, 5.503, 23.545], [1.102, 0.872, 16.897], [5.273, 7.255, 19.873], [1.804, 8.31, 23.472], [5.445, 1.643, 19.743], [0.952, 3.841, 19.588], [6.97, 8.066, 19.265], [8.814, 8.314, 23.485], [7.053, 5.831, 21.731], [10.704, 5.502, 18.899], [8.802, 1.698, 22.008], [1.803, 6.937, 22.006], [3.53, 8.104, 19.256], [5.297, 3.06, 23.49], [6.981, 7.081, 17.62], [5.309, 8.311, 23.483], [8.803, 5.508, 23.541], [10.553, 5.824, 21.72], [5.189, 4.381, 17.056], [7.059, 9.608, 23.113], [10.549, 4.354, 23.112], [1.805, 10.751, 23.527], [3.222, 7.791, 16.078], [1.19, 3.639, 14.528], [5.347, 2.764, 15.803], [8.189, 4.452, 14.633], [6.428, 6.421, 14.631], [8.005, 4.543, 16.617], [2.051, 2.046, 11.642], [6.517, 5.583, 16.835], [3.982, 0.254, 12.131], [3.566, 9.606, 15.463], [6.734, 9.906, 18.399], [9.977, 5.112, 17.024], [9.733, 9.782, 15.021], [5.336, 10.566, 13.316], [3.392, 3.088, 15.615], [1.297, 4.655, 16.194], [4.693, 5.116, 13.925], [4.879, 6.133, 12.256], [10.059, 7.221, 17.217], [8.929, 1.025, 17.309]]}, "run_times": ["melt and quench of 2 cells with the learned potential PET-MAD, 64 runs (164 atoms): 2,582 to 6,351 s each on 4 vCPUs (AMD EPYC, Intel Xeon).", "r²SCAN relaxation, 127 runs (164 atoms): 113 to 1,102 s each on 16 vCPUs (AMD EPYC, Intel Xeon).", "HSE06 single point, 4 runs (164 atoms): 692 to 893 s each on 16 vCPUs (AMD EPYC, Intel Xeon)."]}